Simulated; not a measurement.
{"formula": "TmPO4", "space_group": "I4_1/amd", "property": "relaxed structure and ground state", "method": {"name": "rVV10", "program": "VASP 6.6.1", "in_general": "The crystal is relaxed with density functional theory in VASP, a plane-wave PAW code, using rVV10, a nonlocal van der Waals functional, with spin. DFT starts from a learned potential's guess (PET-MAD or PET-OMat) where that lies near the starting structure, and from the starting structure too where the guess goes far. A few collinear magnetic orders are tried wherever a moment survives, and the relaxation keeps the starting symmetry unless such an order lowers it. All this is at 0 K, for perfectly ordered crystals, without zero-point energy, spin–orbit coupling or a Hubbard U. VASP gives the energies, forces and stresses, and our own optimiser moves the atoms and the cell, with the stress corrected for the finite cutoff.", "caveats": ["Holding 4f in the core can leave false steps in formation energy against La and Lu, which keep it in the valence. We haven't measured them in rVV10. A frozen 4f shell overstates the lanthanides' contraction. In our r²SCAN tests against measured cells, insulators' volumes were typically 2% too large with Pr or Nd and 1 to 2% too small with Dy to Tm, against 0.5% too large with Y, La or Lu.", "Our PAW files hold the 4f electrons of Tm in the core, as those of a trivalent ion, so its 4f moments and levels are left out unless a method treats that shell by name."]}, "notes": ["Tm is calculated as trivalent, with its 4f electrons held in the core, so their moment and levels are left out.", "Holding 4f in the core can leave false steps in formation energy against La and Lu, which keep it in the valence. We haven't measured them in rVV10. A frozen 4f shell overstates the lanthanides' contraction. In our r²SCAN tests against measured cells, insulators' volumes were typically 2% too large with Pr or Nd and 1 to 2% too small with Dy to Tm, against 0.5% too large with Y, La or Lu."], "structure": {"origin_choice": 2, "cell": {"a": 6.865, "c": 6.043}, "sites": [["Tm", "4a", 0, 0.75, 0.125], ["P", "4b", 0, 0.25, 0.375], ["O", "16h", 0, 0.0732, 0.213]], "relaxed_in": "rVV10", "starting_structure": "a measured one from the Crystallography Open Database", "before_relaxation": {"space_group": "I4_1/amd", "origin_choice": 2, "cell": {"a": 6.829, "c": 5.98}, "sites": [["Tm", "4a", 0, 0.75, 0.125], ["P", "4b", 0, 0.25, 0.375], ["O", "16h", 0, 0.072, 0.213]]}}, "values": {"volume_Å3_per_atom": 11.87, "density_g_per_cm3": 6.16, "formation_energy_eV_per_atom": -3.173, "band_gap_eV": 5.68, "least_direct_gap_eV": 5.68, "magnetic_order_without_4f_moments": "none"}, "measured": ["Measured at an unlisted temperature: a = 6.829 Å and c = 5.980 Å (Ni et al., American Mineralogist 80, 21, 1995; COD 9001659). The relaxed volume is 2.1% larger. In the measured cell, the relaxed fractional coordinates put every atom within 0.01 Å of its measured place."], "notes_on_the_results": {"notes": ["Relaxed TmPO₄: space group I4_1/amd, 12 atoms in the primitive cell, 11.87 Å³ per atom, 6.16 g/cm³", "Neighbours: Tm has 8 O (4 at 2.28 and 4 at 2.38 Å) [distorted TmO₈ triangular dodecahedron]. P has 4 O at 1.56 Å. O has 1 P at 1.56 Å and 2 Tm at 2.28 and 2.38 Å. The shortest Tm–Tm distance is 3.75 Å.", "Formation energy: −3.173 eV per atom, from hcp Tm (space group P6_3/mmc), black P (space group Cmce; measured enthalpies start from red P or else from white P, which lies higher) and O₂ molecules.", "Magnetism: no moments survive from a start with parallel spins. Tm's 4f moment is left out, since its 4f electrons are held in the core.", "Band gap (rVV10): 5.68 eV, direct, at Γ."]}, "run_times": {"this_calculation": ["VASP, rVV10 single point, 2 runs (12 atoms): 36 s (32 k-points, spin-polarised, light settings) and 43 s (144 k-points) on 16 vCPUs (Intel Xeon).", "The learned potential PET-OMat, finite-difference Hessian to precondition DFT's relaxation (12 atoms): 9 s on 4 vCPUs (Intel Xeon).", "VASP, rVV10 relaxation (12 atoms, 32 k-points, 3 steps): 77 s on 16 vCPUs (Intel Xeon).", "VASP, rVV10 single point with band energies (12 atoms, 4×4×4 k-mesh, bands at 78 k-points): 62 s on 16 vCPUs (Intel Xeon).", "Together these used 59 vCPU-minutes."]}}